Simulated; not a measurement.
{"formula": "Y2AgP2O", "space_group": "C2/m", "property": "Seebeck coefficient against doping and temperature", "of": {"carriers": "holes"}, "method": {"name": "Boltzmann equation at a constant relaxation time, on r²SCAN's bands with spin–orbit coupling", "program": "The DFT code and BoltzTraP2 26.3.1", "known_error": "In our tests on six undoped semimetals at 300 K, it had the wrong sign in four, and missed the measured coefficients by 9 to 177 μV/K. In later tests with the DFT code on ScAs and WSi₂, whose bands overlap by over 1 eV, it had the right signs, and missed their small coefficients by up to 7 μV/K. In our tests on 18 doped crystals with gaps under 1 eV in r²SCAN, it missed 76 measured coefficients by 24 μV/K in the median, and nine in ten by under 100."}, "notes": ["BoltzTraP2 interpolated the bands from 398 k-points that symmetry leaves distinct, and misses further points near the edges by about 1 meV.", "Each mass is that of one parabolic band with as many holes and the same conductivity or Seebeck coefficient. Those are of the holes alone, and count the undoped crystal's own among them.", "The values without an axis are for grains of all orientations side by side. In so low a symmetry the axes are the conductivity's principal ones, which are found anew at each doping and temperature.", "While one sign of carrier conducts, the coefficient depends on how the relaxation time changes with energy, and not on its length. The second set of values has scattering in proportion to the density of states, which in doped crystals missed measurements by more, nearly always falling short, and sometimes had the wrong sign.", "The highest power factor is sought among the dopings of 10¹⁷ to 10²¹ per cm³ that give the coefficient the carriers' own sign, and leave the Fermi level within 0.5 eV of the gap.", "Doping only moves the Fermi level in the static crystal's bands, which is crude at 10²¹ per cm³. Phonon drag and polarons are left out, and whether the crystal can be so doped or so heated isn't calculated.", "The remaining notes are on the crystal's structure and ground state.", "r²SCAN puts Cu's and Ag's filled d levels too high, so such a compound's gap is typically 0.6 to 1.1 eV too narrow, and can close."], "caution": "Some of these results are doubtful; see the notes after them.", "values": {"net_doping_per_cm3": [1e+18, 1e+19, 1e+20, 1e+21], "seebeck_coefficient_microvolt_per_K": {"300 K": [69, 273, 129, 30], "600 K": [-1, 54, 177, 62], "900 K": [3, 20, 137, 91]}, "seebeck_coefficient_with_scattering_by_density_of_states_microvolt_per_K": {"300 K": [-74, 173, 92, 7], "600 K": [-77, -43, 113, 18], "900 K": [-65, -56, 38, 35]}, "seebeck_coefficient_by_axis_microvolt_per_K": {"best conducting": {"300 K": [-40, 268, 130, 26], "600 K": [-87, -35, 160, 58], "900 K": [-80, -65, 75, 90]}, "second": {"300 K": [42, 284, 130, 37], "600 K": [12, 67, 193, 74], "900 K": [26, 43, 172, 104]}, "third": {"300 K": [363, 267, 125, 25], "600 K": [288, 283, 185, 50], "900 K": [267, 266, 206, 73]}}, "conductivity_over_relaxation_time_1e18_per_ohm_m_s": {"300 K": [0.31, 0.76, 6.5, 43], "600 K": [2.4, 2.4, 6.1, 42], "900 K": [5.7, 5.7, 7.4, 40]}, "conductivity_over_relaxation_time_by_axis_1e18_per_ohm_m_s": {"best conducting": {"300 K": [0.44, 0.88, 8.1, 48], "600 K": [4.0, 3.8, 7.6, 47], "900 K": [9.9, 9.6, 10, 45]}, "second": {"300 K": [0.28, 0.75, 6.1, 46], "600 K": [2.1, 2.1, 5.7, 45], "900 K": [4.7, 4.7, 6.5, 44]}, "third": {"300 K": [0.19, 0.65, 5.4, 35], "600 K": [1.1, 1.4, 5.0, 33], "900 K": [2.7, 2.9, 5.7, 31]}}, "undoped_seebeck_coefficient_microvolt_per_K": {"300 K": -14, "600 K": -8, "900 K": 1}, "undoped_seebeck_coefficient_with_scattering_by_density_of_states_microvolt_per_K": {"300 K": -122, "600 K": -80, "900 K": -66}, "undoped_seebeck_coefficient_by_axis_microvolt_per_K": {"best conducting": {"300 K": -121, "600 K": -93, "900 K": -81}, "second": {"300 K": -39, "600 K": 6, "900 K": 25}, "third": {"300 K": 361, "600 K": 288, "900 K": 267}}, "undoped_conductivity_over_relaxation_time_1e18_per_ohm_m_s": {"300 K": 0.31, "600 K": 2.4, "900 K": 5.7}, "undoped_conductivity_over_relaxation_time_by_axis_1e18_per_ohm_m_s": {"best conducting": {"300 K": 0.47, "600 K": 4.1, "900 K": 9.9}, "second": {"300 K": 0.29, "600 K": 2.1, "900 K": 4.7}, "third": {"300 K": 0.15, "600 K": 1.1, "900 K": 2.6}}, "undoped_carriers_of_each_sign_per_cm3": {"300 K": 1.9e+18, "600 K": 1.8e+19, "900 K": 4.9e+19}, "fermi_level_below_the_valence_band_top_eV": {"300 K": [-0.06, -0.02, 0.06, 0.3], "600 K": [-0.07, -0.06, 0.03, 0.29], "900 K": [-0.09, -0.08, -0.01, 0.27]}, "conductivity_mass_in_electron_masses": {"300 K": [0.4, 0.4, 0.43, 0.65], "600 K": [0.47, 0.47, 0.49, 0.67], "900 K": [0.54, 0.54, 0.55, 0.71]}, "seebeck_mass_in_electron_masses": {"300 K": [1.1, 1.1, 1.1, 0.99], "600 K": [1.0, 1.0, 1.0, 1.0], "900 K": [1.0, 1.0, 1.0, 1.1]}, "highest_power_factor_over_relaxation_time_1e10_W_per_m_K2_s": {"300 K": 11, "600 K": 23, "900 K": 35}, "doping_at_that_power_factor_per_cm3": {"300 K": 7e+19, "600 K": 2e+20, "900 K": 5e+20}, "seebeck_coefficient_at_that_power_factor_microvolt_per_K": {"300 K": 153, "600 K": 139, "900 K": 123}, "gap_of_these_bands_eV": 0.11}, "structure": {"cell": {"a": 14.785, "b": 4.062, "c": 10.634, "beta": 135.46}, "sites": [["Y", "4i", 0.124, 0, 0.3079], ["Y", "4i", 0.1809, 0, 0.7024], ["Ag", "4i", 0.3574, 0, 0.1042], ["P", "4i", 0.1432, 0, 0.0467], ["P", "4i", 0.4653, 0, 0.5651], ["O", "4i", 0.2863, 0, 0.6257]], "relaxed_in": "r²SCAN", "starting_structure": "a guess, made by putting other elements into a structure that a learned potential had relaxed, and scaling its cell"}, "ground_state": {"method": "r²SCAN", "program": "dft", "energy_above_hull_meV_per_atom": 92, "magnetic_order": "none"}, "notes_on_the_results": {"notes": ["The undoped crystal's own electrons and holes change the coefficient by 10 μV/K or more up to 10¹⁹ per cm³ at 300 K, up to 10²⁰ at 600 K and up to 10²⁰ at 900 K, and the second set's often at heavier doping and lower temperature too. Those values, of which some even have their sign reversed, hang on the gap, and on giving electrons and holes the same relaxation time. r²SCAN usually makes a gap too narrow. HSE06 gives these bands a gap of 0.35 eV.", "The bands have a gap of 0.11 eV, against a gap of 0.11 eV without spin–orbit coupling. A narrow gap or an overlap can change much with the method, and these results with it.", "Within 0.3 eV of their top, the valence bands have maxima at a point near k = (0, 0.08, 0) (2 valleys) and at a point near k = (0.65, 0, −0.27) (2 valleys, 0.02 eV lower). Here k is in the reciprocal axes of the conventional cell. Valleys with a barrier of under 15 meV between them count as one.", "The undoped values hang on the gap, and the coefficient above all on the assumption that electrons and holes have the same relaxation time. At 900 K the two sets disagree even in its sign, so the bands alone don't settle it.", "The remaining notes are on the crystal's structure and ground state.", "The crystal's relaxation moved far from the starting structure."]}, "run_times": {"this_property": ["r²SCAN+SOC single point with band energies, 4 runs (12 atoms, 81 k-points): from 18 s (bands at 55 k-points) to 57 s (bands at 194 k-points) on 16 vCPUs, summing to 2.0 min.", "BoltzTraP2, band interpolation and Boltzmann transport (12 atoms, 6 bands, 398 irreducible k-points): 16 s on 4 vCPUs (Intel Xeon).", "BoltzTraP2, band interpolation and search for valleys (12 atoms, 6 bands, 398 irreducible k-points): 13 s on 4 vCPUs (Intel Xeon).", "Together these used 34 vCPU-minutes."]}}